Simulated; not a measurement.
{"formula": "RbBeF3", "space_group": "P2_12_12_1", "property": "band gap under pressure", "method": {"name": "r²SCAN, from cells of slightly less and more volume with the shape and atoms relaxed, at 0 K", "program": "dft", "known_error": "In our tests of r²SCAN on nine mostly stiff crystals without moments, the gap's dE/d ln V was on average 1.0 eV from the measured one and its dE/dP 7 meV per GPa, though a soft crystal's error per GPa can be many times that."}, "notes": ["The remaining notes are on the crystal's structure and ground state.", "The gap of a halide in r²SCAN is typically 25 to 35% too narrow, by our tests."], "caution": "Some of these results are doubtful; see the notes after them.", "structure": {"cell": {"a": 4.612, "b": 5.71, "c": 12.288}, "sites": [["Rb", "4a", 0.2285, 0.1934, 0.3577], ["Be", "4a", 0.1679, 0.7869, 0.57], ["F", "4a", 0.1705, 0.2761, 0.9593], ["F", "4a", 0.2312, 0.6016, 0.6546], ["F", "4a", 0.237, 0.0366, 0.6018]], "relaxed_in": "r²SCAN", "starting_structure": "a calculated one from the Materials Cloud three-dimensional crystals database, as copied in the data set Massive Atomic Diversity"}, "values": {"gap_slope_with_pressure_meV_per_GPa": 220, "gap_slope_with_log_volume_eV": -3.82, "least_direct_gap_slope_with_log_volume_eV": -3.58, "hydrostatic_bulk_modulus_GPa": 17.4}, "ground_state": {"method": "r²SCAN", "program": "dft", "energy_above_hull_meV_per_atom": 0, "band_gap_eV": 7.74, "magnetic_order": "none"}, "notes_on_the_results": {"notes": ["With 2% less and more volume (steps of 0.02 in ln V), and the shape and atoms relaxed, the pressure changes by +0.33 and −0.36 GPa, which is a bulk modulus of 17.4 GPa. Each 1% of volume changes a by 0.09%, b by 0.08% and c by 0.83%.", "The r²SCAN gap changes by +73 meV when squeezed and by −80 meV when stretched, so dE/d ln V is −3.82 eV and dE/dP is 219.9 meV per GPa.", "The least direct gap changes by +68 meV when squeezed and by −76 meV when stretched, so its dE/d ln V is −3.58 eV and its dE/dP is 206.6 meV per GPa.", "Its elastic constants didn't settle whether the structure is mechanically stable, and these results are for it with its symmetry kept."]}, "run_times": {"this_property": ["r²SCAN relaxation in a fixed cell, 8 runs (20 atoms, 120 k-points): from 16 s (1 step) to 33 s (5 steps) on 16 vCPUs (AMD EPYC), summing to 3.3 min.", "r²SCAN single point with band energies, 3 runs (20 atoms, bands at 40 k-points): from 9 s (36 k-points) to 14 s (32 k-points) on 16 vCPUs (AMD EPYC), summing to 33 s.", "Together these used 62 vCPU-minutes."]}}